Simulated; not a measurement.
{"formula": "Nb3WSe8", "space_group": "Cm", "property": "plasma frequency and Fermi velocity", "method": {"name": "r²SCAN+rVV10", "program": "The DFT code and BoltzTraP2 26.3.1", "known_error": "In our tests on 28 metals, its plasma frequencies missed the measured ones by 13% in the median and were mostly too high, most of all in the magnets Fe and FeSn, at 1.7 and 2.6 times the measured."}, "notes": ["BoltzTraP2 interpolated the bands from 1662 irreducible k-points. The sums over the Fermi surface are at 300 K, without spin–orbit coupling. The plasma frequency is Drude's, unscreened. All electrons are taken to have one mean free path λ, which isn't calculated. Correlations that make electrons heavier are left out.", "These are the figures of the magnetic order that is given, and can change much with that order.", "The remaining notes are on the crystal's structure and ground state.", "r²SCAN+rVV10 can give a metal moments that are too large, or that the real one lacks, and can choose the wrong order."], "caution": "Some of these results are doubtful; see the notes after them.", "structure": {"cell": {"a": 13.05, "b": 3.424, "c": 11.875, "beta": 98.8}, "sites": [["Nb", "2a", 0, 0, 0], ["Nb", "2a", 0.0009, 0, 0.4863], ["Nb", "2a", 0.5, 0, 0.7412], ["W", "2a", 0.5008, 0, 0.2374], ["Se", "2a", 0.1284, 0, 0.3406], ["Se", "2a", 0.129, 0, 0.8498], ["Se", "2a", 0.3694, 0, 0.0566], ["Se", "2a", 0.3716, 0, 0.5511], ["Se", "2a", 0.6301, 0, 0.5953], ["Se", "2a", 0.6313, 0, 0.0999], ["Se", "2a", 0.8713, 0, 0.8064], ["Se", "2a", 0.8738, 0, 0.298]], "relaxed_in": "r²SCAN+rVV10", "starting_structure": "a calculated one from the Materials Project"}, "values": {"plasma_frequency_eV": 1.0, "rms_fermi_velocity_1e5_m_per_s": 1.99, "resistivity_times_mean_free_path_1e-16_ohm_m2": 121, "lowest_plasma_frequency_eV": 0.63, "highest_plasma_frequency_eV": 1.29, "resistivity_times_mean_free_path_along_best_axis_1e-16_ohm_m2": 87.1, "resistivity_times_mean_free_path_along_worst_axis_1e-16_ohm_m2": 334, "spin_polarisation_of_current_percent": 100}, "ground_state": {"method": "r²SCAN+rVV10", "program": "dft", "energy_above_hull_meV_per_atom": 9, "magnetic_order": "ferromagnetic", "kind_of_order_is_decided_in_this_method": false}, "notes_on_the_results": {"notes": ["The plasma frequency is 1.29 eV along c, 0.97 along b and 0.63 normal to the bc plane, with a root mean square of 1.00.", "The resistivity times λ is 87.1 × 10⁻¹⁶ Ω m² along c, 96.1 along b and 334 normal to the bc plane, with a harmonic mean of 121.", "The mean plasma frequency is 1.00 eV for the majority spin and 0.04 eV for the minority spin, which add in squares. In these sums the two spins have 0.21 and 0.00 states per eV and atom. With one relaxation time, the current's spin polarisation is 100%, in favour of the majority spin.", "In this method it has few carriers, whose number rests on a slight overlap of the bands, so these figures are only rough.", "The remaining notes are on the crystal's structure and ground state.", "The magnetic order is undecided, since the lowest states are too close to rank with confidence."]}, "run_times": {"this_property": ["r²SCAN+rVV10 single point with band energies, 9 runs (12 atoms, 432 k-points, spin-polarised): from 69 s (bands at 88 k-points) to 2.6 min (bands at 320 k-points) on 16 vCPUs (AMD EPYC), summing to 17 min.", "BoltzTraP2, band interpolation and Boltzmann transport, 4 runs (12 atoms): from 3 s (9 bands, 88 irreducible k-points) to 14 s (10 bands, 1,662 irreducible k-points) on 4 vCPUs (AMD EPYC), summing to 26 s.", "Together these used 4.6 vCPU-hours."]}}